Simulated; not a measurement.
{"property": "capture of carriers at a defect's level", "host": "germanium", "formula": "Ge", "space_group": "Fd-3m", "defect": "Pt on a site of Ge", "symbol": "Pt_Ge", "level": "(0/-1)", "series": ["Capture at the levels of Pt_Ge in germanium", "Capture at the (0/-1) level of Pt_Ge in germanium, alone and with a neighbouring defect", "Capture at the (0/-1) level of defects on a site of Ge in germanium", "Capture at the (0/-1) level of Pt on a group-IV site, in several hosts"], "method": "Every value is calculated by DFT, and not measured, in our plane-wave PAW DFT code. Each is under its method's name: the screened hybrid HSE06; DD-r²SCAN, which is r²SCAN with a share of 1/ε∞ = 0.065 of unscreened exact exchange; the middle-range hybrid HISS; or plain r²SCAN, whose gap is too narrow. The cell has 216 sites, on the measured lattice (at 298 K, doi:10.1107/S0021889875010965), with a shifted 2×2×2 k-mesh and smooth cutoffs centred on 360 eV (HSE06 and HISS) and 570 eV (DD-r²SCAN and r²SCAN). The defect's runs and the band edges take large frozen cores for Ge. Each charge's start came from a search of many sites, shapes and spins in r²SCAN and HSE06. HSE06 relaxed those starts. To find two states that a downhill path joins, one charge's structure is then given the other charge and relaxed. Each method relaxed both states at those spins, and followed each along the line through the minima, with closed shells kept unpolarised. Lower electronic states were searched for at both minima's structures, and not at the other points. The points take a looser SCF tolerance than the default, which moved a test's energy by under 0.2 meV. Where the carrier leaves its orbital on the defect, the difference of the two curves is extended as a straight line. Levels have Kumagai and Oba's correction (Phys. Rev. B 89, 195205), and count from that method's own band edges. Cross-sections follow Alkauskas, Yan and Van de Walle (Phys. Rev. B 90, 075202), on each method's anharmonic curves. All take HSE06's electron–phonon coupling with the bands within 26 meV of the edge, uncorrected for the cell's charge, and a point charge's Sommerfeld factor at HSE06's harmonic mean mass. That analysis is by our own code. There is no spin–orbit coupling, dispersion term, vibrational entropy or narrowing of the gap by vibrations.", "lab_check": {"result": "This kind missed most of the marks that were set before it was compared with measurements. Only its levels passed. The figures are HSE06's, mostly for Si, Ge and GaN, and no gate oxide or silicon nitride was checked.", "levels": "Passed in HSE06 and DD-r²SCAN, and missed in the other two. 55 of 57 were found, and missed by 0.13 eV on average (10% of the gap), and by up to 0.67. DD-r²SCAN's missed by 0.13, HISS's by 0.18 and r²SCAN's by 0.28. Differences within a host missed by 0.14 eV, which is 90% of their mean size, though those over 0.2 eV had the right sign in 93% of pairs. The only three in oxides (Ga₂O₃ and ZnO) were all about 0.4 eV too shallow (34 to 71% of their depth). HSE06's gaps of GaN and AlN are 8% too narrow, and the other hybrids' 5 to 16% too wide. Oxides' gaps may be further off.", "relaxation_energies": "Missed. 20 were too large by 0.17 eV on average (53% of the measured mean), as an offset and not a factor, and the other hybrids' were larger still. In GaN about 0.07 eV of that comes from how the measured ones are defined. Changes within a host were good to 28%, and those over 0.1 eV had the right sign in 96% of pairs. Ten phonon energies were 37% too low, largely as they leave out the ions beyond the cell.", "light": "Missed. All 16 energies were too low, by 0.45 eV on average (17%; DD-r²SCAN's missed by 12% and HISS's by 11%) and by up to 1.3 in ZnO, though changes over 0.2 eV within a host all had the right sign. Ten widths in GaN were within 11% on average, but their order was unreliable.", "cross_sections": "Missed badly. 30 of 44 got a value. The 16 that release under three times their relaxation energy were off by a median factor of 10, and by up to 10⁵. The other 14 were off by a median factor of about 6,000, and by up to 10¹⁰ or more, nearly all too low, as were all 7 at attractive centres.", "barriers": "Missed. The cross-sections' own had a value for only 11, which missed by 0.02 eV on average, or as much as their size. Of the 16 classical barriers on the curves, 8 were under 0.1 eV, and the rest were 0.12 to 2.3 eV. So a high barrier or a small cross-section here doesn't show that the real capture is slow."}, "known_error": "A random sample, of 69 levels of 25 defects, was repeated in HSE06 in a cell about twice as large, at one k-point. In gaps over 2 eV the levels moved by 0.3% of the gap on average, the relaxation energies by 1.5% of their mean and the barriers by 5% of theirs. In narrower gaps those were 1.3%, 7% and 27%, the last mostly in a few cases. Cross-sections typically moved under twofold, but at worst by over 10⁵ (in Ge). By the later, fuller set of those repeats, about one in nine distances between the minima, and one in seven Huang–Rhys factors, moved by 10% or more. Searching 26 crossings in all coordinates changed their barriers by about 20% of their mean, and lowered 5 by over 0.1 eV. In a small cell, VASP's HSE06 repeated 172 sums of the two relaxation energies to 0.3% of their mean in the wider gaps, and to 0.5% in the narrower. In one more it ended in another electronic state, and was 55% higher. A barrier that rests on an extended curve is rough. Searching 47 defects again, with three times the random moves, found a state that was over 0.1 eV lower at 5 of their 154 stable charges (3%), all in oxides.", "definitions": "Q is the mass-weighted distance along the straight line from the higher charge's minimum (x = 0) to the lower's (x = 1). A charge's relaxation energy is its energy at the other's structure above its own minimum. Its phonon energy is from the cell's curvature along Q about that minimum, and its Huang–Rhys factor counts the phonons in its relaxation. A barrier on the curves is the least classical energy at which the two states meet, with the carrier at its band's edge. Tunnelling or a crossing off the line can make a real activation energy far lower, and a repulsive centre's field adds to it. Marcus's is (released − λ)²/4λ, for the mean relaxation energy λ, where the two are within twofold. A capture is inverted if it releases more than the final charge's relaxation energy. Light's energies are vertical ones, between the level and that band's edge. They're given where they lie in the gap and both charges keep the carrier on the defect, and don't show that it glows. A width is at half height, for a Gaussian. It takes one vibration along the line for all those in the cell, and so is narrower than they would give wherever soft and stiff ones both take part. A cross-section is for direct capture by many phonons alone, into one final structure, and is the coefficient over √(3kT/m), with the density-of-states mass. It leaves out capture through excited or hydrogen-like states, other vibrations, Auger capture and light, so a real one can be far larger. The carrier is taken to be in its band, though many oxides trap holes by themselves. A host's atom between the sites, with an empty site beside it, has sometimes just swung aside by about 1 Å, with its bonds whole. A small v is a vacancy.", "notes_with_values_in_HSE06_unless_they_name_another_method": ["Some of these results are doubtful; see the notes after them."], "band_gap_eV": {"HSE06": 0.79, "DD-r²SCAN": 0.71, "HISS": 1.06, "r²SCAN": 0.45}, "level_above_valence_band_eV": {"HSE06": 0.48, "DD-r²SCAN": 0.46, "HISS": 0.57, "r²SCAN": 0.37}, "distance_between_the_minima_u½Å": {"HSE06": 5.73, "DD-r²SCAN": 5.03, "HISS": 5.57, "r²SCAN": 3.07}, "longest_move_of_an_atom_Å": {"HSE06": 0.21, "DD-r²SCAN": 0.19, "HISS": 0.21, "r²SCAN": 0.11}, "states": [{"charge": 0, "net_spin_μB": 0, "structure_in_HSE06": "One Pt lies on a 4-fold site of Ge, with 4 Ge at 2.40 Å.", "relaxation_energy_eV": {"HSE06": 0.15, "DD-r²SCAN": 0.15, "HISS": 0.15, "r²SCAN": 0.05}, "phonon_energy_meV": {"HSE06": 9, "DD-r²SCAN": 9, "HISS": 10, "r²SCAN": 8}, "Huang_Rhys_factor": {"HSE06": 17.0, "DD-r²SCAN": 18.0, "HISS": 15.0, "r²SCAN": 6.0}}, {"charge": -1, "net_spin_μB": 1, "structure_in_HSE06": "One Pt lies on a 4-fold site of Ge, with 4 Ge at 2.37 to 2.40 Å.", "relaxation_energy_eV": {"HSE06": 0.11, "DD-r²SCAN": 0.07, "HISS": 0.15, "r²SCAN": 0.04}, "phonon_energy_meV": {"HSE06": 7, "DD-r²SCAN": 7, "HISS": 8, "r²SCAN": 6}, "Huang_Rhys_factor": {"HSE06": 15.0, "DD-r²SCAN": 10.0, "HISS": 17.0, "r²SCAN": 6.4}}], "electron_capture": {"reaction": "Pt_Ge(0) + e⁻ → Pt_Ge(-1)", "centre": "neutral", "energy_released_eV": {"HSE06": 0.31, "DD-r²SCAN": 0.24, "HISS": 0.49, "r²SCAN": 0.08}, "barrier_rests_on_an_extended_curve_in": "HSE06, DD-r²SCAN, HISS and r²SCAN", "barrier_on_the_curves_eV": {"HSE06": 0.17, "DD-r²SCAN": 0.24, "HISS": 0.37, "r²SCAN": "0.0 to 0.1, by where the extension begins"}, "Marcus's_barrier_eV": {"HSE06": 0.06, "HISS": 0.19, "r²SCAN": 0.01}, "emitted_light_eV": {"HSE06": 0.2, "DD-r²SCAN": 0.17, "HISS": 0.34}, "its_width_at_0_K_eV": {"HSE06": 0.06, "DD-r²SCAN": 0.04, "HISS": 0.07}, "absorbed_light_that_frees_the_carrier_eV": {"HSE06": 0.46, "DD-r²SCAN": 0.4, "HISS": 0.64, "r²SCAN": 0.13}, "doubts_on_the_cross_section": "The coupling is that of one of several orbitals of nearly the same energy, so the carrier's own may differ.", "direct_multiphonon_cross_section_at_300_K_cm²": {"HSE06": 2.3e-17, "DD-r²SCAN": 6.5e-18, "HISS": 5.2e-20}, "its_range_among_the_hybrids_in_decades": 2.6, "in_HSE06": {"coupling_eV_per_u½Å": 0.0077, "coupling_taken_at": "Pt_Ge(0)", "Sommerfeld_factor_at_300_K": 1.0, "coefficient_at_300_K_cm³_per_s": 5.8e-10, "cross_section_cm²": {"150 K": 6e-19, "450 K": 1e-16}, "its_activation_energy_near_300_K_eV": 0.11}}, "hole_capture": {"reaction": "Pt_Ge(-1) + h⁺ → Pt_Ge(0)", "centre": "attractive", "energy_released_eV": {"HSE06": 0.48, "DD-r²SCAN": 0.46, "HISS": 0.57, "r²SCAN": 0.37}, "barrier_rests_on_an_extended_curve_in": "DD-r²SCAN", "barrier_on_the_curves_eV": {"HSE06": "not found, as the level stops moving", "DD-r²SCAN": "0.4 to 1.0, by where the extension begins", "HISS": "not found, as the level stops moving", "r²SCAN": "not found, as the level stops moving"}, "Marcus's_barrier_eV": {"HSE06": 0.24, "HISS": 0.3, "r²SCAN": 0.57}, "emitted_light_eV": {"HSE06": 0.34, "DD-r²SCAN": 0.31, "HISS": 0.42, "r²SCAN": 0.32}, "its_width_at_0_K_eV": {"r²SCAN": 0.03}, "absorbed_light_that_frees_the_carrier_eV": {"HSE06": 0.59, "DD-r²SCAN": 0.53, "HISS": 0.72, "r²SCAN": 0.41}, "no_cross_section": "The curves give none."}, "agreement_between_methods": {"the_level_lies": {"in the gap's upper half": "HSE06, DD-r²SCAN, HISS and r²SCAN"}, "the_electron's_capture_is": {"inverted": "HSE06, DD-r²SCAN, HISS and r²SCAN"}, "the_hole's_capture_is": {"inverted": "HSE06, DD-r²SCAN, HISS and r²SCAN"}, "range_of_λ_among_the_hybrids_as_percent_of_its_mean": 27}, "atoms_in_HSE06": {"orbital_that_takes_the_carrier": "By Löwdin's projections at x = 0.5 and one k-point, which can make like atoms differ, it has 13% on Pt1 (mostly d), 11% on Ge2 (mostly p), 10% on Ge1 (mostly p) and 6% on Ge4 (mostly p), and 15% on the half of the atoms that is furthest from the defect.", "bonds_and_near_distances_that_change_most_Å_from_0_to_-1": ["Ge6–Ge4 2.437 → 2.393", "Ge8–Ge2 2.437 → 2.393", "Ge4–Ge10 2.437 → 2.479", "Ge9–Ge2 2.437 → 2.478", "Ge1–Ge5 2.510 → 2.473", "Ge1–Ge7 2.437 → 2.474"], "columns": "atom | place at x = 0, in Å from the defect's middle | move to x = 1, in Å | moments at x = 0 and 1, in μB", "nearest_atoms": ["Pt1 | 0.00 0.00 0.00 | 0.00 0.00 0.16 | 0.00 0.25", "Ge1 | -1.53 1.31 -1.31 | 0.17 0.06 0.05 | 0.00 0.10", "Ge2 | -1.53 -1.31 1.31 | 0.03 -0.19 -0.08 | 0.00 0.02", "Ge3 | 1.53 -1.31 -1.31 | -0.16 -0.06 0.05 | 0.00 0.10", "Ge4 | 1.53 1.31 1.31 | -0.03 0.19 -0.08 | 0.00 0.02", "Ge5 | -0.03 2.73 -2.73 | 0.02 0.06 -0.03 | 0.00 0.01", "Ge6 | 2.89 2.84 -0.01 | 0.06 0.10 0.00 | 0.00 0.00", "Ge7 | -2.89 -0.01 -2.84 | 0.10 0.03 0.08 | 0.00 0.01", "Ge8 | -2.89 -2.84 -0.01 | -0.06 -0.10 0.00 | 0.00 0.00", "Ge9 | -2.89 0.01 2.84 | 0.08 -0.06 -0.08 | 0.00 0.02", "Ge10 | 2.89 -0.01 2.84 | -0.09 0.06 -0.09 | 0.00 0.02"]}, "curves_in_HSE06": {"columns": "x | Q in u½Å | the cell's energy in eV above its own minimum, of Pt_Ge(0) | of Pt_Ge(-1). Brackets mark a point that the curve leaves out, as one charge's electrons are changing their state there or before it, and a dash one that wasn't obtained.", "points": ["-2.47 | -14.14 | 2.589 | –", "-1.84 | -10.53 | 1.402 | –", "-1.25 | -7.16 | 0.619 | –", "-0.73 | -4.17 | 0.195 | (0.263)", "0.00 | 0.00 | 0.000 | 0.109", "0.25 | 1.43 | 0.017 | 0.051", "0.50 | 2.87 | 0.060 | 0.022", "0.75 | 4.30 | 0.116 | 0.008", "1.00 | 5.73 | (0.148) | 0.000", "2.24 | 12.85 | (0.526) | 0.530", "2.97 | 16.99 | (1.362) | 1.430", "3.61 | 20.66 | (2.493) | 2.590"]}, "host_crystal": {"primitive_cell_Å": ["0.0000 2.8289 -2.8289", "-2.8285 -2.8288 0.0000", "0.0000 2.8289 2.8289"], "supercell_matrix": [[3, 6, 3], [3, 0, 3], [3, 0, -3]], "nearest_image_Å": 17, "means_over_directions_in_HSE06": {"optical_permittivity": 15.36, "static_permittivity": 15.4}, "masses_of_one_band_and_valley_in_HSE06": {"electron": {"density_of_states": 0.21, "harmonic_mean": 0.12}, "hole": {"density_of_states": 0.39, "harmonic_mean": 0.077}}}, "notes_on_the_results": {"notes_with_values_in_HSE06_unless_they_name_another_method": ["In the search for starts Pt_Ge(0) had another spin within 0.1 eV, so its spin is undecided.", "In the search for starts Pt_Ge(-1) had another spin within 0.1 eV, so its spin is undecided.", "In HSE06, HISS and r²SCAN the level stops moving along the line before it reaches the valence band. An excited state, which an extended curve may follow, or other motions could still take it there, so this doesn't show that holes are captured slowly.", "In HSE06, DD-r²SCAN, HISS and r²SCAN the carrier changes its orbital on the defect between the minima. The curves keep to one orbital, so barriers beyond that change are less sure.", "In DD-r²SCAN the range of the hole's barrier includes an extension from a point at which two orbitals seem to mix, which tends to be too high.", "In r²SCAN the range of the electron's barrier includes an extension from a point at which two orbitals seem to mix, which tends to be too high."]}, "run_times": ["HSE06 relaxation and search for lower electronic states in our DFT code, 3 runs (216 atoms): 51 to 59 s each on one H200.", "HSE06 in our DFT code: both charges' relaxations, the points of both curves, and the searches for lower electronic states (216 atoms): 546 s on one H200.", "HSE06 relaxation of the perfect supercell, and band edges in the primitive cell, in our DFT code (216 atoms): 15 s on one H100.", "HSE06 electron–phonon couplings with the band edges in our DFT code (216 atoms): 96 s on one H200.", "DD-r²SCAN in our DFT code: both charges' relaxations, the points of both curves, and the searches for lower electronic states (216 atoms): 870 s on one H200.", "DD-r²SCAN relaxation of the perfect supercell, and band edges in the primitive cell, in our DFT code (216 atoms): 26 s on one H200.", "HISS in our DFT code: both charges' relaxations, the points of both curves, and the searches for lower electronic states (216 atoms): 486 s on one H200.", "HISS relaxation of the perfect supercell, and band edges in the primitive cell, in our DFT code (216 atoms): 36 s on one H200.", "r²SCAN in our DFT code: both charges' relaxations, the points of both curves, and the searches for lower electronic states (216 atoms): 3,956 s on 32 vCPUs (AMD EPYC).", "r²SCAN relaxation of the perfect supercell, and band edges in the primitive cell, in our DFT code (216 atoms): 81 s on 32 vCPUs (AMD EPYC)."]}